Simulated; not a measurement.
{"formula": "MgTiSiO5", "space_group": "Cc", "property": "spontaneous polarisation and its reversal", "method": {"name": "r²SCAN, by the Berry phase along a path from a relaxed non-polar structure, at 0 K", "program": "The DFT code, with our own scripts for that structure, the path, the branch and the barrier", "known_error": "In our tests on 22 ferroelectric phases, the polarisation at 0 K was typically 28% from the one measured at finite temperature and usually too high, by half or more in all five with barriers under 5 meV per atom. At worst it was 6.6 times the measured one in SrBi₂Ta₂O₉ and 3.5 times in Sn₂P₂S₆, or 1.9 and 2.3 times other published values, which we took up only after seeing those misses. No measurement tests the barrier or the field."}, "notes": ["The polarisation is the change from the reference, a non-polar structure halfway to the reversed crystal, on the one branch that the Berry phase follows over 6 points of a path from there to the crystal, which are interpolated and not relaxed. It is the charge that this route carries, and one that moves other atoms, or turns whole molecules, can give another size or the opposite sign.", "The components add as vectors along the cell's oblique axes, and so aren't projections.", "The reference was relaxed with its symmetry held, and is given with its own axes, origin and order of sites.", "The ideal field comes from the path's steepest slope of the energy against the polarisation, with the whole crystal turning over at once. Real crystals switch at far lower fields, by moving the walls between domains, if they don't break down first.", "Of four far references that were found, DFT was given only the one that a learned potential, PET-OMat, chose after relaxing each itself. No value here is the potential's.", "References were sought only in the crystal's primitive cell. An antipolar order that needs a larger cell wasn't tried, and could lie far lower, even below the crystal.", "The remaining notes are on the crystal's structure and ground state.", "In a wide-gap oxide of Ti, V, Nb, Ta, Mo or W, the gap in r²SCAN is typically 0 to 15% below the measured edge of absorption, by our tests."], "caution": "Some of these results are doubtful; see the notes after them.", "values": {"spontaneous_polarisation_μC_per_cm2": 28.7, "switching_barrier_upper_bound_meV_per_atom": 10.5, "polar_well_depth_upper_bound_meV_per_atom": 0.0, "ideal_switching_field_upper_bound_MV_per_cm": 22.8, "its_components_along_the_axes_μC_per_cm2": {"a": -22.2, "c": -29.9}, "quanta_between_branches_μC_per_cm2": {"a": 61.5, "c": 63.8}, "shifts_along_the_polarisation_Å": {"Mg": 0.5, "Ti": 0.09, "Si": -0.01, "O1": 0.16, "O2": 0.03, "O3": -0.49, "O4": -0.01, "O5": 0.31}, "reference_band_gap_eV": 3.36, "reference_energy_above_the_crystal_meV_per_atom": 0.0, "reference_structure": {"space_group": "C2/c", "cell": {"a": 7.252, "b": 8.061, "c": 7.066, "beta": 117.98}, "sites": [["Mg", "4e", 0, 0.313, 0.25], ["Ti", "4a", 0, 0, 0], ["Si", "4e", 0, 0.6456, 0.25], ["O", "4e", 0, 0.0717, 0.25], ["O", "8f", 0.0179, 0.2427, 0.5664], ["O", "8f", 0.1913, 0.4889, 0.8555]]}}, "structure": {"cell": {"a": 6.817, "b": 8.139, "c": 7.076, "beta": 115.12}, "sites": [["Mg", "4a", 0, 0.1771, 0], ["Ti", "4a", 0.0668, 0.5108, 0.3018], ["Si", "4a", 0.0835, 0.1583, 0.5641], ["O", "4a", 0.0221, 0.2549, 0.7336], ["O", "4a", 0.0647, 0.4149, 0.0656], ["O", "4a", 0.1728, 0.2883, 0.4447], ["O", "4a", 0.2486, 0.0078, 0.681], ["O", "4a", 0.3795, 0.447, 0.901]], "relaxed_in": "r²SCAN", "starting_structure": "a calculated one from the Alexandria database"}, "ground_state": {"method": "r²SCAN", "program": "dft", "energy_above_hull_meV_per_atom": 62, "magnetic_order": "none"}, "notes_on_the_results": {"notes": ["The shifts of the crystal's sites run from the reference to the crystal, and are measured from the mean of the O atoms. The largest shift in any direction is 0.58 Å, of O.", "The path has a hump, 36% of the way from the crystal to the reference. It may be far smaller or absent on a better path, and another route could be easier. Without the hump, the barrier would be the reference's own height.", "The path has a gap at every point that was calculated.", "The search went on to far references, which take a large shear, or a shift of over 1.2 Å for some atom or 0.56 Å as a root mean square. Their paths' values are printed only for comparison, since a real crystal may well not switch by so long a route.", "A far one, in space group C2/c, lies 366 meV per atom above the crystal. Its unrelaxed path's barrier is 588 meV per atom, and it carries 106 μC/cm².", "The remaining notes are on the crystal's structure and ground state.", "The crystal's relaxation moved far from the starting structure."]}, "run_times": {"this_property": ["r²SCAN relaxation, 4 runs (16 atoms): from 6 s (63 k-points, 2 steps) to 19 s (63 k-points, 13 steps) on 16 vCPUs (Intel Xeon), summing to 50 s.", "r²SCAN single point, 2 runs (16 atoms): 9 s (245 k-points) and 13 s (243 k-points) on 16 vCPUs (Intel Xeon).", "r²SCAN single point with band energies, 2 runs (16 atoms): 9 s (63 k-points, bands at 91 k-points) and 11 s (60 k-points, bands at 130 k-points) on 16 vCPUs (Intel Xeon).", "r²SCAN single point with band energies, 2 runs (16 atoms): 16 s (60 k-points, bands at 22 k-points) and 18 s (63 k-points, bands at 34 k-points) on 4 vCPUs (Intel Xeon).", "r²SCAN single point with Berry-phase polarisation, 6 runs (16 atoms, 100 k-points): 21 to 29 s each on 4 vCPUs (Intel Xeon), summing to 2.2 min.", "r²SCAN single point with Berry-phase polarisation, 11 runs (16 atoms, 294 k-points): 12 to 27 s each on 16 vCPUs (Intel Xeon), summing to 3.0 min.", "The learned potential PET-OMat, screening of polarisation-switching paths (16 atoms, 4 paths): 26 s on 4 vCPUs (AMD EPYC).", "Together these used 85 vCPU-minutes."]}}